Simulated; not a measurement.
{"film": "amorphous In–Zn oxide (In:Zn = 1:2)", "defect": "one added H", "method": "Plane-wave PAW DFT in VASP 6.6.1, with the potentials In_d, Ga_d_GW, Zn, O and H, at 450 eV, in a periodic amorphous cell of about 72 metal atoms, made self-consistent at the one k-point (¼, ¼, ¼). Each run begins with a rough one in PBEsol, which in a charged cell gives a BRMIX warning, as it starts from neutral atoms. Every run is a single point at a structure that r²SCAN relaxed in our DFT code, in a cell that a learned potential had quenched. A defect's structure is a minimum from a search about one site. It needn't be the lowest there, nor its charge the stable one. The cell has one defect for about 100 O, and a uniform background cancels any charge. Its O are matched to the perfect film's by the least movement, which also names any vacant site, and a distance from the defect is from the nearest of that site and its H. The O K edge is the absorption of X-rays by one O's 1s electron, in the dipole approximation, as the mean of three polarisations. The cell is made self-consistent, without spin, with a whole 1s electron or half of one taken from that O and from the cell, in the meta-GGA r²SCAN or LAK. With that density held, the empty levels are found at four special k-points. A line's energy is its level, plus the cost in total energy of the whole hole in the same functional, plus one constant for each method, which puts crystalline ZnO's highest peak at 537.6 eV, the median of seven published spectra, which span 1.1 eV. Lines are Gaussians, 1 eV wide at half height, and there are no vibrations or excitations of a second electron. Everything is for 528 to 548 eV. The edge is where the cross-section first reaches 0.25 Mb, the mean energy is weighted by it, and a peak is a maximum that stands out by 3% of the highest. An initial-state shift is the depth of r²SCAN's 1s level with no hole, less the mean in the perfect cell. For that, the levels of the half of the atoms that lie furthest from the defect are aligned with the perfect cell's. The O is the hydroxyl's, or at a vacancy the one within 4 Å whose level the vacancy changes most, up or down. It's compared with the O at the same site of the perfect film. A film's spectrum would be the mean over all its O. The initial-state shifts aren't corrected for the charged defect's periodic images or background. In, Ga and Zn count as bonded to O within 2.65, 2.35 and 2.5 Å, and to H within 2.45, 2.2 and 2.25, and H to O within 1.3.", "film's_making": "The film is modelled by 7 cubic, periodic and stoichiometric cells of 156 atoms, with no surface and no hydrogen of their own. A learned potential cooled each from a melt, at 10 K/ps from 1,900 to 700 K, at no pressure. 1 more of this film's cells was dropped for beginning to crystallise. r²SCAN relaxed the cells to zero pressure, though a cube keeps a shear stress of about 1 GPa, and aged them: it put a vacancy (neutral, and +2) or a proton at each O, or a hydride beside each metal atom, relaxed, undid that and relaxed again, and kept any form that was over 0.04 eV lower with no O–O or metal–metal bond. A wider search can still find lower ones. A sputtered or ALD film isn't made so, and its structure may differ.", "known_errors": "At three sites in r²SCAN with a whole hole, a 3×3×3 mesh in place of the four k-points changed the cross-section by 1% on average, and moved the edge and peaks by at most 0.1 eV, though a faint peak can come or go. No larger cell was tried, and no second code has repeated a spectrum.", "lab_check": "Six measured peaks of crystalline β-Ga₂O₃, In₂O₃ and Mg(OH)₂ were compared with our nearest ones. On the scale that we had fixed beforehand, from the highest peaks of ZnO and MgO, r²SCAN's with a whole hole were 1.0 eV off on average, or 30% of the peaks' spacing, which misses our bar of 15%. That matched different peaks of MgO, so after seeing the spectra we set the scale here on ZnO alone. On it the miss is 0.5 eV (15%) with a whole hole in either functional, which is no fresh test. Half a hole does as well on the oxides, but gives no separate first peak in the hydroxide. The heights weren't checked, and we found no measured spectrum of a film like these or of a defect.", "series": "O K edges: added H atoms in amorphous In–Zn oxide (In:Zn = 1:2)", "cell": {"name": "cell 7, site 108", "atoms_with_no_defect": "In24 Zn48 O84", "side_Å": 12.44, "film's_density_g/cm³": 6.17}, "charge": "+1", "hydrogen_is": "a hydroxyl", "atoms_within_4_Å_of_the_defect_or_described_below,_by_their_numbers_in_this_cell,_xyz_in_Å": "H 156: 0.00 0.00 0.00; O 150: -0.71 -0.01 -0.69; O 89: 1.57 -0.12 0.76; Zn 41: 0.44 -0.60 -2.20; O 131: -0.59 -1.97 1.31; Zn 62: 1.51 1.87 0.66; Zn 27: -1.25 -2.08 -0.59; In 12: 0.59 -0.29 2.55; Zn 36: -2.64 0.44 -0.41; Zn 46: 2.32 -1.80 0.21; O 114: 1.41 -2.24 -1.50; O 90: -1.37 0.62 2.69; O 85: 0.24 3.15 -0.20; O 108: 1.52 0.93 -2.67; Zn 61: -2.25 -1.19 2.04; O 154: 1.07 1.98 2.55; O 109: -3.02 -1.30 -1.17; Zn 31: 0.78 2.72 -2.08; Zn 57: -1.74 3.29 -0.09; O 155: -3.55 0.12 1.31; O 102: -0.74 -1.47 -3.43; O 80: -3.06 2.21 -1.02; O 141: 3.21 2.24 -0.15", "about_this_form": ["The perfect film here is a lower form of the cell, to which the search for this defect led."], "O": "atom 150", "is": "a hydroxyl's O", "neighbours_(and_how_many_O_each_metal_has)": "Zn at 1.99 Å (4 O), Zn at 2.00 Å (4 O), Zn at 2.15 Å (4 O); H at 0.987 Å", "from_the_defect_Å": 0.99, "in_the_perfect_film": "Zn at 1.93 Å (4 O), Zn at 1.94 Å (4 O), Zn at 2.01 Å (5 O), Zn at 2.46 Å (4 O)", "moved_from_there_Å": 0.48, "initial-state_shift_in_r²SCAN_eV": 0.4, "of_which_the_change_from_the_perfect_film_eV": 0.95, "absorption_in_the_perfect_film": {"cross-section_in_Mb_at_every_0.5_eV_from_528_eV": {"r²SCAN, whole hole": "0.00 0.00 0.00 0.00 0.02 0.05 0.11 0.21 0.38 0.66 0.94 1.04 0.98 0.88 0.82 0.77 0.71 0.72 0.68 0.58 0.49 0.47 0.48 0.44 0.40 0.40 0.44 0.46 0.46 0.48 0.50 0.53 0.56 0.57 0.52 0.46 0.42 0.39 0.37 0.32 0.31", "r²SCAN, half a hole": "0.00 0.00 0.01 0.02 0.05 0.10 0.16 0.25 0.41 0.65 0.91 1.03 0.99 0.98 0.97 0.94 0.96 0.93 0.81 0.70 0.63 0.63 0.59 0.50 0.47 0.50 0.53 0.55 0.56 0.57 0.60 0.62 0.65 0.64 0.60 0.56 0.52 0.47 0.41 0.39 0.38", "LAK, whole hole": "0.00 0.00 0.00 0.01 0.02 0.05 0.12 0.23 0.41 0.70 0.96 1.05 0.98 0.87 0.78 0.71 0.66 0.68 0.64 0.55 0.47 0.45 0.46 0.42 0.38 0.38 0.42 0.45 0.46 0.47 0.49 0.51 0.54 0.56 0.51 0.45 0.41 0.39 0.36 0.32 0.31"}, "peaks_in_eV_(and_Mb)": {"r²SCAN, whole hole": "533.5 (1.04), 544.4 (0.57)", "r²SCAN, half a hole": "533.5 (1.03), 536.1 (0.97), 544.1 (0.66)", "LAK, whole hole": "533.5 (1.05), 544.4 (0.56)"}, "edge_eV": {"r²SCAN, whole hole": 531.64, "r²SCAN, half a hole": 531.49, "LAK, whole hole": 531.58}, "mean_energy_eV": {"r²SCAN, whole hole": 538.61, "r²SCAN, half a hole": 538.73, "LAK, whole hole": 538.55}}, "absorption_with_the_defect": {"cross-section_in_Mb_at_every_0.5_eV_from_528_eV": {"r²SCAN, whole hole": "0.00 0.00 0.00 0.00 0.00 0.00 0.00 0.01 0.02 0.05 0.10 0.20 0.36 0.58 0.79 0.95 0.97 0.91 0.87 0.84 0.97 1.06 1.12 1.16 1.10 0.92 0.76 0.66 0.52 0.43 0.45 0.50 0.49 0.41 0.38 0.43 0.47 0.43 0.36 0.33 0.34", "r²SCAN, half a hole": "0.00 0.00 0.00 0.00 0.00 0.00 0.01 0.02 0.05 0.08 0.12 0.21 0.33 0.49 0.67 0.79 0.82 0.80 0.74 0.78 0.88 0.92 0.92 0.98 1.11 1.13 1.16 1.19 0.98 0.76 0.72 0.73 0.63 0.54 0.55 0.60 0.57 0.48 0.42 0.42 0.45", "LAK, whole hole": "0.00 0.00 0.00 0.00 0.00 0.00 0.00 0.01 0.02 0.05 0.10 0.19 0.35 0.57 0.78 0.95 0.99 0.92 0.88 0.83 0.93 1.04 1.07 1.12 1.08 0.91 0.74 0.64 0.53 0.43 0.42 0.47 0.49 0.43 0.37 0.40 0.46 0.44 0.38 0.33 0.33"}, "peaks_in_eV_(and_Mb)": {"r²SCAN, whole hole": "535.8 (0.99), 539.5 (1.16), 543.7 (0.51), 546.0 (0.47)", "r²SCAN, half a hole": "535.9 (0.82), 541.3 (1.20), 545.5 (0.60)", "LAK, whole hole": "535.8 (1.00), 539.6 (1.12), 543.9 (0.50), 546.1 (0.47)"}, "edge_eV": {"r²SCAN, whole hole": 533.68, "r²SCAN, half a hole": 533.67, "LAK, whole hole": 533.73}, "mean_energy_eV": {"r²SCAN, whole hole": 539.71, "r²SCAN, half a hole": 540.36, "LAK, whole hole": 539.72}}, "change_from_the_perfect_film_eV": {"edge": {"r²SCAN, whole hole": 2.05, "r²SCAN, half a hole": 2.19, "LAK, whole hole": 2.15}, "mean energy": {"r²SCAN, whole hole": 1.11, "r²SCAN, half a hole": 1.63, "LAK, whole hole": 1.16}}, "run_times": ["r²SCAN ground state, with core levels and field gradients, in VASP, 2 runs (156 to 157 atoms): 447 to 519 s each on 16 vCPUs (AMD EPYC, Intel Xeon).", "r²SCAN single point with a core hole, and its absorption at that density, in VASP, 2 runs (156 to 157 atoms): 1,200 to 2,158 s each on 16 vCPUs (AMD EPYC).", "r²SCAN single point with half a core hole, and its absorption at that density, in VASP, 2 runs (156 to 157 atoms): 1,063 to 1,277 s each on 16 vCPUs (AMD EPYC).", "LAK single point with a core hole, and its absorption at that density, in VASP, 2 runs (156 to 157 atoms): 1,280 to 1,360 s each on 16 vCPUs (AMD EPYC).", "LAK ground state, with core levels and field gradients, in VASP, 2 runs (156 to 157 atoms): 823 to 1,652 s each on 16 vCPUs (AMD EPYC)."]}